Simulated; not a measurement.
{"series": "Wet etching by H₂O₂, as an oxidant, with 3 further water molecules: Ge–H, with SiH₃ or GeH₃ on the centre", "what_changes": "the number of GeH₃ groups on the centre", "about": "These values are gathered from the members' own records, and the series may have further members that aren't given here. A pair of members is compared in the methods that have both. The methods disagree on it if two put it in opposite orders, each by more than any stated margin, and it's otherwise too close to tell if one is within that margin. Signs are counted likewise. A percentage is null where the mean size is within the margin. Agreement between methods doesn't show that they're right.", "quantities": [{"quantity": "the free-energy barrier at 25 °C, in kJ/mol, as the largest rise from the separate reactants, their complex or an intermediate", "methods_and_checks": ["Each cluster is a free molecule, whose name gives the bond that breaks after a dash, or as atoms 1 and 2 of its SMILES, and one step's rate isn't a film's etch rate. The functionals' values are def2-TZVPD single points by PySCF 2.15.1, in SMD water unless another continuum is named, on B3LYP-D4's structures, which a learned potential proposed, and with B3LYP-D4's vibrations. Any CCSD(T) is Psi4 1.11's DLPNO, with MP2's correction to the basis limit and ωB97M-V's solvation. The separate reactants are the cluster alone, and the etchant with its waters, each at 1 mol/L but for water, which is pure. Every method's barrier is along the path whose top is the lowest found by ωB97M-V, though it may start from a minimum beside that path, and every method's highest free energy is on that same path, which needn't be the lowest by the other methods. These calculations missed their check against measurements. ωB97M-V's barriers are 13 kJ/mol (17%) off on average for molecules in water, and order 49 of 53 clearly different pairs rightly, but its differences are about as far off as the measured ones are large. Against films' etch rates it's 27 kJ/mol (30%) off for Si, Ge and their compounds, and 44 (54%) too low for metals' oxides. It orders only 24 of 35 clear pairs of films rightly, and wrongly makes nitride faster than silica in dilute HF, and Ge slower than Si in H₂O₂.", "In our oxidations by peroxides, ωB97M-V is on average 14 kJ/mol (about 12% of the barrier) above CCSD(T) at 100 highest saddles whose O–O is over 1.7 Å, by up to 49, but on average level with it at 292 shorter ones. So a barrier with a long O–O is probably too high, and its choice between two mechanisms with unlike O–O lengths is unreliable.", "The products' complex is the lowest oxidised form that was found, which may lie further steps beyond the last saddle."], "members": [{"member": "Ge(SiH₃)₃–H", "note": "Oxidation in one step. Its record lists a doubt.", "ωB97M-V": 161.7, "PBE0-D3(BJ)": 125.0, "r²SCAN-D4": 86.3, "LC-ωPBE-D3(BJ)": 183.8, "ωB97M-V in C-PCM": 166.6}, {"member": "Ge(GeH₃)(SiH₃)₂–H", "note": "Oxidation in one step. Its record lists a doubt.", "ωB97M-V": 159.6, "PBE0-D3(BJ)": 123.3, "r²SCAN-D4": 85.2, "LC-ωPBE-D3(BJ)": 181.6, "ωB97M-V in C-PCM": 169.7}, {"member": "Ge(GeH₃)₂(SiH₃)–H", "note": "Oxidation in one step. Its record lists a doubt.", "ωB97M-V": 156.5, "PBE0-D3(BJ)": 120.6, "r²SCAN-D4": 82.9, "LC-ωPBE-D3(BJ)": 178.1, "ωB97M-V in C-PCM": 168.4}, {"member": "Ge(GeH₃)₃–H", "note": "Oxidation in one step. Its record lists a doubt.", "ωB97M-V": 152.2, "PBE0-D3(BJ)": 116.6, "r²SCAN-D4": 79.2, "LC-ωPBE-D3(BJ)": 173.3, "ωB97M-V in C-PCM": 164.3}], "agreement": {"margin": 4.0, "all methods": {"on_each_member's_sign": {"agree": 4, "disagree": 0}, "on_each_pair's_order": {"agree": 1, "disagree": 0, "too_close_to_tell": 5}}, "PBE0-D3(BJ) against ωB97M-V": {"on_each_member's_sign": {"agree": 4, "disagree": 0}, "on_each_pair's_order": {"agree": 3, "disagree": 0, "too_close_to_tell": 3}, "mean_difference": -36.1, "mean_absolute_difference_as_percent_of_the_mean_size": 22.9, "mean_absolute_difference_in_changes_between_members_as_percent_of_their_mean_size": 11.7}, "r²SCAN-D4 against ωB97M-V": {"on_each_member's_sign": {"agree": 4, "disagree": 0}, "on_each_pair's_order": {"agree": 2, "disagree": 0, "too_close_to_tell": 4}, "mean_difference": -74.1, "mean_absolute_difference_as_percent_of_the_mean_size": 47.0, "mean_absolute_difference_in_changes_between_members_as_percent_of_their_mean_size": 25.3}, "LC-ωPBE-D3(BJ) against ωB97M-V": {"on_each_member's_sign": {"agree": 4, "disagree": 0}, "on_each_pair's_order": {"agree": 4, "disagree": 0, "too_close_to_tell": 2}, "mean_difference": 21.7, "mean_absolute_difference_as_percent_of_the_mean_size": 13.8, "mean_absolute_difference_in_changes_between_members_as_percent_of_their_mean_size": 10.8}, "ωB97M-V in C-PCM against ωB97M-V": {"on_each_member's_sign": {"agree": 4, "disagree": 0}, "on_each_pair's_order": {"agree": 2, "disagree": 0, "too_close_to_tell": 4}, "mean_difference": 9.75, "mean_absolute_difference_as_percent_of_the_mean_size": 6.2, "mean_absolute_difference_in_changes_between_members_as_percent_of_their_mean_size": 74.1}}}, {"quantity": "the path's highest free energy above the separate reactants at 25 °C, in kJ/mol", "methods_and_checks": ["Each cluster is a free molecule, whose name gives the bond that breaks after a dash, or as atoms 1 and 2 of its SMILES, and one step's rate isn't a film's etch rate. The functionals' values are def2-TZVPD single points by PySCF 2.15.1, in SMD water unless another continuum is named, on B3LYP-D4's structures, which a learned potential proposed, and with B3LYP-D4's vibrations. Any CCSD(T) is Psi4 1.11's DLPNO, with MP2's correction to the basis limit and ωB97M-V's solvation. The separate reactants are the cluster alone, and the etchant with its waters, each at 1 mol/L but for water, which is pure. Every method's barrier is along the path whose top is the lowest found by ωB97M-V, though it may start from a minimum beside that path, and every method's highest free energy is on that same path, which needn't be the lowest by the other methods. These calculations missed their check against measurements. ωB97M-V's barriers are 13 kJ/mol (17%) off on average for molecules in water, and order 49 of 53 clearly different pairs rightly, but its differences are about as far off as the measured ones are large. Against films' etch rates it's 27 kJ/mol (30%) off for Si, Ge and their compounds, and 44 (54%) too low for metals' oxides. It orders only 24 of 35 clear pairs of films rightly, and wrongly makes nitride faster than silica in dilute HF, and Ge slower than Si in H₂O₂.", "In our oxidations by peroxides, ωB97M-V is on average 14 kJ/mol (about 12% of the barrier) above CCSD(T) at 100 highest saddles whose O–O is over 1.7 Å, by up to 49, but on average level with it at 292 shorter ones. So a barrier with a long O–O is probably too high, and its choice between two mechanisms with unlike O–O lengths is unreliable.", "The products' complex is the lowest oxidised form that was found, which may lie further steps beyond the last saddle."], "members": [{"member": "Ge(SiH₃)₃–H", "ωB97M-V": 161.7, "PBE0-D3(BJ)": 125.0, "r²SCAN-D4": 86.3, "LC-ωPBE-D3(BJ)": 183.8, "ωB97M-V in C-PCM": 166.6}, {"member": "Ge(GeH₃)(SiH₃)₂–H", "ωB97M-V": 159.6, "PBE0-D3(BJ)": 123.3, "r²SCAN-D4": 85.2, "LC-ωPBE-D3(BJ)": 181.6, "ωB97M-V in C-PCM": 169.7}, {"member": "Ge(GeH₃)₂(SiH₃)–H", "ωB97M-V": 156.5, "PBE0-D3(BJ)": 120.6, "r²SCAN-D4": 82.9, "LC-ωPBE-D3(BJ)": 178.1, "ωB97M-V in C-PCM": 168.4}, {"member": "Ge(GeH₃)₃–H", "ωB97M-V": 152.2, "PBE0-D3(BJ)": 116.6, "r²SCAN-D4": 79.2, "LC-ωPBE-D3(BJ)": 173.3, "ωB97M-V in C-PCM": 164.3}], "agreement": {"margin": 4.0, "all methods": {"on_each_member's_sign": {"agree": 4, "disagree": 0}, "on_each_pair's_order": {"agree": 1, "disagree": 0, "too_close_to_tell": 5}}, "PBE0-D3(BJ) against ωB97M-V": {"on_each_member's_sign": {"agree": 4, "disagree": 0}, "on_each_pair's_order": {"agree": 3, "disagree": 0, "too_close_to_tell": 3}, "mean_difference": -36.1, "mean_absolute_difference_as_percent_of_the_mean_size": 22.9, "mean_absolute_difference_in_changes_between_members_as_percent_of_their_mean_size": 11.7}, "r²SCAN-D4 against ωB97M-V": {"on_each_member's_sign": {"agree": 4, "disagree": 0}, "on_each_pair's_order": {"agree": 2, "disagree": 0, "too_close_to_tell": 4}, "mean_difference": -74.1, "mean_absolute_difference_as_percent_of_the_mean_size": 47.0, "mean_absolute_difference_in_changes_between_members_as_percent_of_their_mean_size": 25.3}, "LC-ωPBE-D3(BJ) against ωB97M-V": {"on_each_member's_sign": {"agree": 4, "disagree": 0}, "on_each_pair's_order": {"agree": 4, "disagree": 0, "too_close_to_tell": 2}, "mean_difference": 21.7, "mean_absolute_difference_as_percent_of_the_mean_size": 13.8, "mean_absolute_difference_in_changes_between_members_as_percent_of_their_mean_size": 10.8}, "ωB97M-V in C-PCM against ωB97M-V": {"on_each_member's_sign": {"agree": 4, "disagree": 0}, "on_each_pair's_order": {"agree": 2, "disagree": 0, "too_close_to_tell": 4}, "mean_difference": 9.75, "mean_absolute_difference_as_percent_of_the_mean_size": 6.2, "mean_absolute_difference_in_changes_between_members_as_percent_of_their_mean_size": 74.1}}}, {"quantity": "the free energy of the whole reaction with the neutral reagent, between separate molecules with no explicit water at 25 °C, in kJ/mol", "methods_and_checks": ["Each cluster is a free molecule, whose name gives the bond that breaks after a dash, or as atoms 1 and 2 of its SMILES, and one step's rate isn't a film's etch rate. The functionals' values are def2-TZVPD single points by PySCF 2.15.1, in SMD water unless another continuum is named, on B3LYP-D4's structures, which a learned potential proposed, and with B3LYP-D4's vibrations. Any CCSD(T) is Psi4 1.11's DLPNO, with MP2's correction to the basis limit and ωB97M-V's solvation. The separate reactants are the cluster alone, and the etchant with its waters, each at 1 mol/L but for water, which is pure.", "Against eight measured equilibria, ωB97M-V's net reactions are 28 kJ/mol (109%) too favourable for the four in which HF replaces a borate's OH, and 6 (47%) off on average for the rest."], "members": [{"member": "Ge(SiH₃)₃–H", "ωB97M-V": -340.3, "PBE0-D3(BJ)": -335.9, "r²SCAN-D4": -337.1, "LC-ωPBE-D3(BJ)": -340.2, "CCSD(T)": -348.8, "ωB97M-V in C-PCM": -334.3}, {"member": "Ge(GeH₃)(SiH₃)₂–H", "ωB97M-V": -343.9, "PBE0-D3(BJ)": -339.3, "r²SCAN-D4": -340.7, "LC-ωPBE-D3(BJ)": -343.7, "CCSD(T)": -352.8, "ωB97M-V in C-PCM": -336.9}, {"member": "Ge(GeH₃)₂(SiH₃)–H", "ωB97M-V": -345.9, "PBE0-D3(BJ)": -341.3, "r²SCAN-D4": -343.0, "LC-ωPBE-D3(BJ)": -345.7, "CCSD(T)": -355.1, "ωB97M-V in C-PCM": -338.1}, {"member": "Ge(GeH₃)₃–H", "ωB97M-V": -348.3, "PBE0-D3(BJ)": -343.7, "r²SCAN-D4": -345.5, "LC-ωPBE-D3(BJ)": -348.1, "CCSD(T)": -357.7, "ωB97M-V in C-PCM": -339.7}], "agreement": {"margin": 4.0, "all methods": {"on_each_member's_sign": {"agree": 4, "disagree": 0}, "on_each_pair's_order": {"agree": 1, "disagree": 0, "too_close_to_tell": 5}}, "PBE0-D3(BJ) against ωB97M-V": {"on_each_member's_sign": {"agree": 4, "disagree": 0}, "on_each_pair's_order": {"agree": 3, "disagree": 0, "too_close_to_tell": 3}, "mean_difference": 4.55, "mean_absolute_difference_as_percent_of_the_mean_size": 1.3, "mean_absolute_difference_in_changes_between_members_as_percent_of_their_mean_size": 2.3}, "r²SCAN-D4 against ωB97M-V": {"on_each_member's_sign": {"agree": 4, "disagree": 0}, "on_each_pair's_order": {"agree": 3, "disagree": 0, "too_close_to_tell": 3}, "mean_difference": 3.02, "mean_absolute_difference_as_percent_of_the_mean_size": 0.9, "mean_absolute_difference_in_changes_between_members_as_percent_of_their_mean_size": 5.8}, "LC-ωPBE-D3(BJ) against ωB97M-V": {"on_each_member's_sign": {"agree": 4, "disagree": 0}, "on_each_pair's_order": {"agree": 3, "disagree": 0, "too_close_to_tell": 3}, "mean_difference": 0.175, "mean_absolute_difference_as_percent_of_the_mean_size": 0.1, "mean_absolute_difference_in_changes_between_members_as_percent_of_their_mean_size": 1.2}, "CCSD(T) against ωB97M-V": {"on_each_member's_sign": {"agree": 4, "disagree": 0}, "on_each_pair's_order": {"agree": 3, "disagree": 0, "too_close_to_tell": 3}, "mean_difference": -9.0, "mean_absolute_difference_as_percent_of_the_mean_size": 2.6, "mean_absolute_difference_in_changes_between_members_as_percent_of_their_mean_size": 11.5}, "ωB97M-V in C-PCM against ωB97M-V": {"on_each_member's_sign": {"agree": 4, "disagree": 0}, "on_each_pair's_order": {"agree": 1, "disagree": 0, "too_close_to_tell": 5}, "mean_difference": 7.35, "mean_absolute_difference_as_percent_of_the_mean_size": 2.1, "mean_absolute_difference_in_changes_between_members_as_percent_of_their_mean_size": 33.1}}}]}